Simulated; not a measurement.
{"formula": "ZnFe2O4", "space_group": "Fd-3m", "property": "the elastic constants, and the bulk, shear and Young's moduli", "method": {"name": "small strains, starting from the crystal as relaxed in r²SCAN", "program": "VASP 6.6.1", "run_in": "r²SCAN", "as_run": ["VASP strained the relaxed crystal, in r²SCAN."], "in_general": "The cell is strained slightly along each independent direction, its atoms are relaxed, and the elastic constants are read from the stresses, in the ground state's own method and magnetic order. The moduli are Hill's means for a dense polycrystal at 0 K. They say how a perfect crystal gives at first, and nothing of when it yields or breaks. Our DFT code, VASP or ABINIT gives the forces and stresses, and our own scripts fit the constants to them. Outside our DFT code they also relax the atoms, and they correct VASP's stress for its cutoff."}, "notes": ["VASP strained the relaxed crystal, in r²SCAN."], "values": {"bulk_modulus_in_GPa": 185, "shear_modulus_in_GPa": 71, "Young's_modulus_in_GPa": 189}, "structure": {"origin_choice": 2, "cell": {"a": 8.423}, "sites": [["Zn", "8a", 0.125, 0.125, 0.125], ["Fe", "16d", 0.5, 0.5, 0.5], ["O", "32e", 0.2604, 0.2604, 0.2604]], "relaxed_in": "r²SCAN", "starting_structure": "a measured one from the Crystallography Open Database"}, "notes_on_the_results": {"notes": ["Elastic constants in GPa (atoms relaxed under strains of about 1%, averaged over magnetic domains): C₁₁ = 251, C₁₂ = 153, C₄₄ = 91.3.", "A polycrystal, by Hill's mean: bulk modulus 185 GPa, shear modulus 71.2 GPa, Young's modulus 189 GPa, Poisson's ratio 0.33."]}, "run_times": {"this_calculation": ["The learned potential PET-OMat, finite-difference Hessian to precondition DFT's relaxation, 5 runs (28 atoms): 12 to 14 s each on 4 vCPUs (AMD EPYC), summing to 66 s.", "VASP, r²SCAN relaxation in a fixed cell for the elastic constants, 2 runs (28 atoms, 64 k-points, spin-polarised): 75 min (3 steps) and 2.0 h (6 steps) on 32 vCPUs (AMD EPYC).", "VASP, r²SCAN relaxation in a fixed cell for the elastic constants, 3 runs (28 atoms, 64 k-points, spin-polarised): from 18 min (1 step) to 2.0 h (6 steps) on 16 vCPUs (AMD EPYC), summing to 4.1 h.", "Together these used 169 vCPU-hours."]}}